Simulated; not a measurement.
{"material": "Ca2Pt2Ge", "space_group": "C2/c (15)", "method": "Plane-wave PAW DFT in our DFT code, on a perfect, fully ordered crystal, which may really be disordered, or stable only at another pressure or temperature. The main method, r²SCAN, relaxed it at 0 K within its space group, and searched its primitive cell for a lower electronic or magnetic state. Its Fermi surface is in r²SCAN, PBEsol, LAK (the meta-GGA of Lebeda, Aschebrock and Kümmel), HSE06 and r²SCAN with spin–orbit coupling, all from that structure and any moments, with no further search. Spin–orbit coupling is left out unless it's named. The interpolated bands were cut into sheets at a row of energies, for a thermal mean at 295 K, and Chambers's formula was summed over the electrons' semiclassical orbits on them, without magnetic breakdown. Except in any section on phonons, the scattering isn't calculated. Every state is assumed to have either the same mean free path λ or the same relaxation time, whose size then cancels from the weak-field Hall coefficient. In r²SCAN with spin–orbit coupling the sheets are the program's coarser ones, since the run with the usual ones failed. The Hall tensors for assumed scattering in r²SCAN with spin–orbit coupling, at 295 K, and any bands' parts of them, come instead from further runs, in which our own code summed the weak-field limit of Chambers's formula over the sheets' triangles, with no orbits. Those sheets were cut at the usual accuracy, though in r²SCAN with spin–orbit coupling without the program's optional refinement.", "definitions": "The Hall tensor R is that of E = (R B) × J, and is negative for electrons. Its mean is a third of its trace. The Hall density is 1/|eR|, from that mean, and counts the carriers only for a single round pocket. ρλ is the resistivity times an equal path, and its mean is that of the mean conductivity. The Hall mobility is the size of the mean R over the mean resistivity, so in an anisotropic metal it mixes directions. It's left out where the anisotropy is extreme, or puts it above the mobility for every choice of axes. The ballistic conductance is per area of the named plane. x lies along a, y in the plane of a and b, and z at right angles to both.", "tests": "Our tests, as shares of a Hall tensor's largest component (or of 0.5e-10 m³/C, if that is more), for assumed scattering: in the main method, finer meshes and sheets moved about 4,000 metals' tensors at 0 K by a median 0.3%, about one in 100 by over 10%, and the worst by 56%. Our own sum over the triangles stands in for the orbits where the usual sheets failed, where ρλ differs over tenfold between directions, or where the tensors at 0 and 295 K lie very far apart. In PBEsol, VASP with BoltzTraP2 repeated 131 cells of up to 8 atoms within a median 2.5% for equal paths and 5% for equal times, though a tenth were over about 20% off, and the worst 73%. The finer settings moved the mean transverse magnetoresistance at 100 T nm by a median 0.3% of itself and up to 20%, where it's over 0.001%. HSE06's k-mesh is twice as coarse as the others', and neither it nor the phonons' meshes were tested.", "lab_check": "Our Hall coefficients missed their lab check, which was fixed beforehand for equal paths. In 15 nonmagnetic compounds at room temperature, two of them silicides and none an aluminide, the main method's differed from the measured ones by a median 59%, with one sign wrong, and 5 of 14 elements' signs were wrong too. For equal times the compounds' differed by 57%, with no sign wrong. With the phonons' own scattering they differed by 39%, with no sign wrong, in the 14 that gave a value. Most of the measurements are of films or were read off figures, and three doubtful ones were left out. Other studies of three of our worst misses, which we looked for only afterwards, differ from those used by up to tenfold and lie nearer to ours, so these figures may overstate our errors up to twofold.", "doubts": ["Some of these results are doubtful; see the notes after them."], "with_the_phonons'_scattering": "Its phonons weren't calculated, so its stability is unchecked too.", "Hall_coefficient_at_295_K_for_assumed_scattering_1e-10_m3_C": {"r²SCAN": {"equal_mean_free_paths": {"xx": -2.54, "xz": -1.01, "yy": -0.119, "zx": 0.499, "zz": 2.36, "mean": -0.1}, "equal_relaxation_times": {"xx": -0.659, "xz": -1.07, "yy": 0.285, "zx": -1.63, "zz": 1.52, "mean": 0.383}}, "PBEsol": {"equal_mean_free_paths": {"xx": -2.55, "xz": -1.03, "yy": -0.608, "zx": -0.368, "zz": 1.28, "mean": -0.626}, "equal_relaxation_times": {"xx": -0.033, "xz": -1.02, "yy": -0.217, "zx": -2.67, "zz": 0.633, "mean": 0.128}}, "LAK": {"equal_mean_free_paths": {"xx": -2.46, "xz": -0.904, "yy": 0.108, "zx": 1.04, "zz": 2.61, "mean": 0.085}, "equal_relaxation_times": {"xx": -0.677, "xz": -1.07, "yy": 0.851, "zx": -1.08, "zz": 2.04, "mean": 0.739}}, "HSE06": {"equal_mean_free_paths": {"xx": -2.09, "xz": -0.649, "yy": -0.087, "zx": 0.227, "zz": 1.04, "mean": -0.38}, "equal_relaxation_times": {"xx": -0.799, "xz": -0.582, "yy": -0.024, "zx": -1.45, "zz": 0.022, "mean": -0.267}}, "r²SCAN with spin–orbit coupling": {"equal_mean_free_paths": {"xx": -4.64, "xz": -1.0, "yy": -0.526, "zx": 1.59, "zz": 1.84, "mean": -1.11}, "equal_relaxation_times": {"xx": -0.862, "xz": -0.794, "yy": 1.73, "zx": 0.793, "zz": 3.01, "mean": 1.29}}}, "its_mean_for_equal_paths": {"sign": "The methods disagree on its sign.", "range_across_methods_1e-10_m3_C": 1.2, "as_percent_of_their_mean_size": 260.0, "equal_times_give_the_opposite_sign_in": ["r²SCAN", "PBEsol", "r²SCAN with spin–orbit coupling"]}, "from_that_mean": {"HSE06": {"sign": "as of electrons", "Hall_density_1e22_per_cm3": 16.4, "Hall_density_per_atom": 3.46, "Hall_mobility_for_each_nm_of_path_cm2_V_s": 0.198}}, "by_band_in_r²SCAN_for_equal_paths": {"about": "The bands near the Fermi level, upwards in energy, but for those with next to no part. Two that a screw axis sticks together on a face of the zone count as one.", "bands": [{"percent_of_the_conductivity": 46.4, "part_of_the_mean_Hall_coefficient_1e-10_m3_C": 5.12}, {"percent_of_the_conductivity": 53.5, "part_of_the_mean_Hall_coefficient_1e-10_m3_C": -5.16}, {"percent_of_the_conductivity": 0.1, "part_of_the_mean_Hall_coefficient_1e-10_m3_C": -0.058}]}, "magnetoresistance": {"about": "The rise of the resistivity in a field, in % and to no finer than 0.001, for equal paths. It depends only on the field times the path. A mean is over fields and currents along x, y and z. These values have no lab check.", "transverse_mean": {"r²SCAN": {"100 T nm": 2.0, "1000 T nm": 53.0}, "PBEsol": {"100 T nm": 2.1, "1000 T nm": 56.0}, "LAK": {"100 T nm": 1.9, "1000 T nm": 52.0}, "HSE06": {"100 T nm": 2.0, "1000 T nm": 55.0}, "r²SCAN with spin–orbit coupling": {"100 T nm": 1.7, "1000 T nm": 56.0}}, "longitudinal_mean": {"r²SCAN": {"100 T nm": 1.2, "1000 T nm": 32.0}, "PBEsol": {"100 T nm": 1.3, "1000 T nm": 33.0}, "LAK": {"100 T nm": 1.2, "1000 T nm": 31.0}, "HSE06": {"100 T nm": 1.3, "1000 T nm": 32.0}, "r²SCAN with spin–orbit coupling": {"100 T nm": 1.1, "1000 T nm": 34.0}}, "in_r²SCAN_at_100_T_nm": {"field along x": {"current along x": 1.3, "current along y": 2.7, "current along z": 2.4}, "field along y": {"current along x": 1.9, "current along y": 1.7, "current along z": 2.7}, "field along z": {"current along x": 0.78, "current along y": 1.3, "current along z": 0.73}}}, "Fermi_surface": {"r²SCAN": {"rho_lambda_1e-16_ohm_m2": {"xx": 34.9, "xz": 8.42, "yy": 37.7, "zx": 8.42, "zz": 12.8, "mean": 19.5}, "mean_speed_1e5_m_s": 5.18, "ballistic_conductance_1e15_S_m2": {"(001)": 0.565, "(100)": 0.269, "(010)": 0.247, "(110)": 0.258, "(101)": 0.399, "(011)": 0.388, "(111)": 0.341}}, "PBEsol": {"rho_lambda_1e-16_ohm_m2": {"xx": 32.7, "xz": 7.5, "yy": 35.3, "zx": 7.5, "zz": 12.8, "mean": 19.4}, "mean_speed_1e5_m_s": 4.85, "ballistic_conductance_1e15_S_m2": {"(001)": 0.557, "(100)": 0.28, "(010)": 0.26, "(110)": 0.268, "(101)": 0.401, "(011)": 0.389, "(111)": 0.345}}, "LAK": {"rho_lambda_1e-16_ohm_m2": {"xx": 36.3, "xz": 9.06, "yy": 39.2, "zx": 9.06, "zz": 12.9, "mean": 19.6}, "mean_speed_1e5_m_s": 5.3, "ballistic_conductance_1e15_S_m2": {"(001)": 0.567, "(100)": 0.261, "(010)": 0.239, "(110)": 0.252, "(101)": 0.397, "(011)": 0.387, "(111)": 0.337}}, "HSE06": {"rho_lambda_1e-16_ohm_m2": {"xx": 37.2, "xz": 8.5, "yy": 38.0, "zx": 8.5, "zz": 12.1, "mean": 19.2}, "mean_speed_1e5_m_s": 6.17, "ballistic_conductance_1e15_S_m2": {"(001)": 0.589, "(100)": 0.262, "(010)": 0.245, "(110)": 0.256, "(101)": 0.418, "(011)": 0.4, "(111)": 0.352}}, "r²SCAN with spin–orbit coupling": {"rho_lambda_1e-16_ohm_m2": {"xx": 37.9, "xz": 9.41, "yy": 42.1, "zx": 9.41, "zz": 14.5, "mean": 21.9}, "mean_speed_1e5_m_s": 4.48, "ballistic_conductance_1e15_S_m2": {"(001)": 0.5, "(100)": 0.241, "(010)": 0.223, "(110)": 0.233, "(101)": 0.355, "(011)": 0.343, "(111)": 0.303}}}, "at_0_K": {"Hall_coefficient_1e-10_m3_C": {"r²SCAN": {"equal_mean_free_paths": {"xx": -2.57, "xz": -0.936, "yy": 0.08, "zx": 0.893, "zz": 2.64, "mean": 0.05}, "equal_relaxation_times": {"xx": -0.702, "xz": -1.08, "yy": 0.413, "zx": -1.49, "zz": 1.64, "mean": 0.451}}}, "largest_change_of_a_component_with_finer_meshes_and_sheets_in_r²SCAN": {"equal_mean_free_paths": {"1e-10_m3_C": 0.011, "percent_of_the_largest_component": 0.4}, "equal_relaxation_times": {"1e-10_m3_C": 0.012, "percent_of_the_largest_component": 0.7}}}, "copper_calculated_likewise": {"Hall_coefficient_at_295_K_1e-10_m3_C": {"with_the_phonons'_scattering": {"r²SCAN": -0.399, "PBEsol": -0.389, "RPBE": -0.477}, "equal_mean_free_paths": {"r²SCAN": -0.357, "PBEsol": -0.358, "LAK": -0.35, "HSE06": -0.375}, "equal_relaxation_times": {"r²SCAN": -0.452, "PBEsol": -0.453, "LAK": -0.444, "HSE06": -0.472}}, "transverse_magnetoresistance_at_100_T_nm_percent": {"r²SCAN": 0.027, "PBEsol": 0.027, "LAK": 0.027, "HSE06": 0.028}}, "structure_in_r²SCAN": {"conventional_cell": {"lengths_A": [9.651, 5.6142, 7.9413], "angles_deg": [90.0, 102.04, 90.0]}, "primitive_vectors_A": [[4.8255, -2.8071, 0.0], [4.8255, 2.8071, 0.0], [-1.6569, 0.0, 7.7665]], "fractional_sites": [["Ca", 0.0204, 0.2844, 0.1532], ["Ca", 0.7156, 0.9796, 0.3468], ["Ca", 0.9796, 0.7156, 0.8468], ["Ca", 0.2844, 0.0204, 0.6532], ["Pt", 0.7601, 0.4955, 0.5002], ["Pt", 0.5045, 0.2399, 0.9998], ["Pt", 0.2399, 0.5045, 0.4998], ["Pt", 0.4955, 0.7601, 0.0002], ["Ge", 0.3785, 0.6215, 0.25], ["Ge", 0.6215, 0.3785, 0.75]]}, "notes_on_the_results": {"doubts": ["In HSE06 the program warned of a possible lower state, with a gap or unpaired spins, though true metals can get that warning too. None was searched for.", "The mean Hall coefficient's sign depends on the scattering: r²SCAN's for equal paths is the opposite of that for equal times, and so may be wrong.", "In r²SCAN its bands' parts of the mean Hall coefficient for equal paths nearly cancel, so unequal scattering could change even its sign.", "In r²SCAN its ρλ differs 3.8-fold between directions, so a polycrystal's Hall coefficient can lie far from this mean."]}, "run_times": ["r²SCAN relaxation of the crystal, with a search for lower electronic states, in our DFT code (10 atoms): 297 s on 32 vCPUs (AMD EPYC).", "r²SCAN Fermi sheets at 295 K, with their orbits in a magnetic field, in our DFT code (10 atoms): 310 s on 16 vCPUs (AMD EPYC).", "r²SCAN Fermi sheets at 0 K, with their orbits in a magnetic field, in our DFT code, 2 runs (10 atoms): 79 to 166 s each on 16 vCPUs (AMD EPYC, Intel Xeon).", "PBEsol Fermi sheets at 295 K, with their orbits in a magnetic field, in our DFT code (10 atoms): 355 s on 16 vCPUs (Intel Xeon).", "LAK Fermi sheets at 295 K, with their orbits in a magnetic field, in our DFT code (10 atoms): 243 s on 16 vCPUs (Intel Xeon).", "HSE06 Fermi sheets at 295 K, with their orbits in a magnetic field, in our DFT code (10 atoms): 329 s on 16 vCPUs (Intel Xeon).", "r²SCAN with spin–orbit coupling Fermi sheets at 295 K, with their orbits in a magnetic field, in our DFT code, in which at least one calculation stopped for want of memory: 238 s on 16 vCPUs (AMD EPYC).", "r²SCAN with spin–orbit coupling Fermi sheets at 295 K, with their orbits in a magnetic field, in our DFT code (10 atoms): 161 s on 16 vCPUs (AMD EPYC).", "r²SCAN with spin–orbit coupling Fermi sheets at 295 K, for the sum over their triangles, in our DFT code (10 atoms): 402 s on 16 vCPUs (Intel Xeon)."]}